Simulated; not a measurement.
{"formula": "La2MgRhO6", "space_group": "P2_1/c", "property": "relaxed structure and formation energy", "method": {"name": "r²SCAN", "program": "dft", "known_error": "On oxides and halides in our tests, it missed measured formation enthalpies by 0.07 eV per atom and volumes by 1% on average. Its competing phases and elements may have used any of our builds. Put on one zero, their energies agreed within 0.13 meV per atom in nine of ten, but about one magnetic run in fifty ended in another state."}, "notes": ["A learned potential took the relaxation's first steps, and DFT finished it. No distortion of lower symmetry was looked for, except any that an order of spins or orbitals brings, so the crystal may be unstable against one.", "The hull is built from a list of measured and predicted phases of these elements, in the same method. Most of those were relaxed by a learned potential and then loosely by DFT, which in a few left the potential's cell as it was.", "In our tests the cohesive energies of 22 transition metals missed by 0.4 eV per atom on average, and a compound carries its elements' errors in proportion.", "A label such as O1 counts that element's sites, in the structure's order.", "The formation energy is relative to double hcp La, hcp Mg, fcc Rh and O₂ molecules.", "Our list of phases has no other structure of this formula, so none was compared.", "The calculation leaves out spin–orbit coupling, which is strong on Rh, and can change or remove the moments, and with them the order and any gap.", "r²SCAN can choose the wrong magnetic order, or give one to a crystal that really has none."], "caution": "Some of these results are doubtful; see the notes after them.", "structure": {"cell": {"a": 5.583, "b": 5.622, "c": 9.594, "beta": 125.21}, "sites": [["La", "4e", 0.2393, 0.0389, 0.7487], ["Mg", "2a", 0, 0, 0], ["Rh", "2d", 0.5, 0, 0.5], ["O", "4e", 0.1672, 0.2113, 0.4549], ["O", "4e", 0.2532, 0.7176, 0.459], ["O", "4e", 0.3319, 0.0162, 0.2538]], "relaxed_in": "r²SCAN", "before_relaxation": {"source": "a measured one from the Crystallography Open Database", "space_group": "P2_1/c", "cell": {"a": 5.579, "b": 5.615, "c": 9.669, "beta": 125.23}, "sites": [["La", "4e", 0.239, 0.0391, 0.75], ["Mg", "2a", 0, 0, 0], ["Rh", "2d", 0.5, 0, 0.5], ["O", "4e", 0.164, 0.203, 0.459], ["O", "4e", 0.24, 0.7154, 0.455], ["O", "4e", 0.3277, 0.0175, 0.249]]}}, "values": {"formation_energy_eV_per_atom": -2.794, "energy_above_hull_meV_per_atom": 0, "cohesive_energy_eV_per_atom": 6.0, "band_gap_eV": 0.08, "gap_is_direct": false, "least_direct_gap_eV": 0.19, "density_g_per_cm3": 6.76, "volume_Å3_per_atom": 12.3, "magnetic_order": "ferromagnetic", "kind_of_order_is_decided_in_this_method": false, "net_moment_μB_per_formula_unit": 1.0, "dimensions_of_bonding": 3, "is_polar": false, "nearest_neighbours_Å": {"Rh–O": 1.98, "Mg–O": 2.04, "La–O": 2.41}, "neighbours": {"La": "10 O (8 at 2.41 to 2.78 and 2 at 3.16 to 3.19 Å) [2 more O at 3.35 to 3.40 Å]", "Mg": "6 O (4 at 2.04 and 2 at 2.07 Å) [MgO₆ octahedron]", "Rh": "6 O (2 at 1.98, 2 at 1.99 and 2 at 2.03 Å) [RhO₆ octahedron]", "O1": "1 Rh at 2.03 Å, 1 Mg at 2.04 Å and 3 La (1 at 2.41, 1 at 2.64 and 1 at 2.78 Å)", "O2": "1 Rh at 1.99 Å, 1 Mg at 2.07 Å and 3 La (1 at 2.44, 1 at 2.66 and 1 at 2.78 Å)", "O3": "1 Rh at 1.98 Å, 1 Mg at 2.04 Å and 4 La (2 at 2.43 to 2.55 and 2 at 3.16 to 3.19 Å)"}, "shortest_distances_of_other_pairs_Å": {"La–Mg": 3.24, "La–Rh": 3.26, "La–La": 3.89, "Mg–Rh": 3.92}, "lowest_mixture_of_other_formulas": [{"formula": "La5Rh2O12", "space_group": "C2/m", "share_of_atoms": 0.633, "formation_energy_eV_per_atom": -2.791, "structure_is_from": "Alexandria"}, {"formula": "MgO", "space_group": "Fm-3m", "share_of_atoms": 0.2, "formation_energy_eV_per_atom": -2.973, "structure_is_from": "the Materials Project"}, {"formula": "LaRhO3", "space_group": "Pnma", "share_of_atoms": 0.167, "formation_energy_eV_per_atom": -2.389, "structure_is_from": "the Materials Project"}], "energy_above_that_mixture_meV_per_atom": -34}, "measured": ["Measured at an unlisted temperature: a = 5.579 Å, b = 5.615 Å, c = 9.669 Å and β = 125.23° (Schinzer and Demazeau, Journal of Materials Science 34, 251, 1999; COD 1521886). The relaxed volume is 0.6% smaller. In the measured cell, the relaxed fractional coordinates put every atom within 0.07 Å of its measured place.", "Measured: volume 12.37 Å³/atom (diffraction)."], "notes_on_the_results": {"notes": ["Through its 10 O, La shares faces with 2 La, 2 Mg and 2 Rh, edges with 4 La, 2 Mg and 2 Rh, and corners with 8 La. Through its 6 O, Mg shares faces with 4 La, edges with 4 La, and corners with 6 Rh. Through its 6 O, Rh shares faces with 4 La, edges with 4 La, and corners with 6 Mg.", "The relaxed crystal is itself among the listed phases, one from the Materials Project, and the Materials Project or the COD lists a sample in its space group.", "The magnetic order is undecided, since the lowest states are too close to rank with confidence.", "The gap depends on the order: in r²SCAN and on the same k-points, another state, with opposed spins and no net moment, has a gap of 0.28 eV.", "The band gap is indirect, from a point near k = (0.5, 0.4, −0.12) to the zone-boundary point k = (0.5, 0, 0). Both edges of the gap belong to the minority spin. The least direct gap within one spin lies at a point near k = (0.49, 0.43, −0.02). Here k is in the reciprocal axes of the conventional cell.", "Without a U, the gap in r²SCAN of a compound with moments on an open d shell can be several times too narrow."]}, "run_times": {"relaxation_and_ground_state": ["r²SCAN single point, 2 runs (20 atoms, spin-polarised): 28 s (36 k-points) and 98 s (448 k-points) on 4 vCPUs.", "r²SCAN single point, 13 runs: from 6 s (20 atoms, 120 k-points, light settings) to 94 s (40 atoms, 224 k-points, spin-polarised) on 16 vCPUs (AMD EPYC), summing to 5.5 min.", "r²SCAN single point, 2 runs (spin-polarised): 4 s (20 atoms, 350 k-points) and 5 s (40 atoms, 224 k-points) on one H100 GPU.", "r²SCAN relaxation (20 atoms, 150 k-points, spin-polarised, 9 steps): 56 s on 16 vCPUs (AMD EPYC).", "r²SCAN single point with band energies (20 atoms, 448 k-points, bands at 263 k-points, spin-polarised): 5 s on one H100 GPU.", "r²SCAN single point with band energies, 2 runs (20 atoms, 448 k-points, spin-polarised): 2.4 min (bands at 56 k-points) and 2.7 min (bands at 37 k-points) on 4 vCPUs.", "Together these used 2.2 vCPU-hours and 14 s of an H100."]}}